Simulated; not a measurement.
{"material": "amorphous Ga₂O₃ on 4H-SiC", "family": "amorphous insulators on GaN and silicon carbide", "design": {"channel": "4H-SiC", "host": "Ga", "guest": null, "share": 0.1, "nitrogen": 0}, "what": "one periodic stack of amorphous Ga₂O₃ and 4H-SiC(0001), with two interfaces", "formula": "Ga46C120H24O81Si120", "method": "Quenched from the melt with the learned potential PET-MAD, and partly relaxed in r²SCAN with the channel's inner planes held. The barriers use this stack's line-up, HSE06 edges for the channel, and dielectric-dependent PBE0 edges for the vibrating glass. The channel is two mirrored halves, whose backs are capped with hydrogen and face each other across a gap.", "check_against_measurements": {"summary": "Barriers for holes were compared with 18 photoemission values from three groups, mostly of simple oxides on GaN. A change of insulator within one group's values was 0.63 eV off, against 1.03 eV for predicting no change, but among the metal oxides alone it was hardly better than predicting no change. Barriers for electrons failed the same check (1.6 eV off, no better than no change), and oxynitrides, the interface's own dipole and the other properties are unchecked.", "properties": {"barrier for holes": {"bar": "missed, with an error in a change of 0.63 eV, where 0.5 was allowed and predicting no change gives 1.03", "least_change_taken_as_resolved": "0.65 eV"}}, "failed": {"barrier for electrons": "an error in a change of 1.63 eV, against a bar of 0.50 and 1.60 for predicting no change"}}, "known_limit": "Against 12 measured cases on GaN and SiC, ten of this method's conduction edges were within about 0.8 eV, as often high as low. MgO's was about 3 eV too low, and that of an oxide of Al and Ti 1.5 eV too high. So a change in the barrier for electrons between insulators was no better than predicting none.", "caveats": ["By our own rule, a cell is partly crystallised if its cations' strongest Bragg peak is over half a perfect crystal's. Glassy ones have 0.15 to 0.4 of it, and some lie between.", "The hybrid's gaps of these glasses can miss those of real films by about 2 eV either way. Silica's is 9.9 eV against a measured 8.9 (Afanas'ev and Stesmans, 2000), and MgO's barriers on GaN are 2.3 eV for holes and 0.1 for electrons, against a measured 1.2 and 2.8 (Supardan and colleagues, 2019)."], "quench_ps": 13.8, "partly_crystallised": false, "strongest_bragg_peak_of_the_cations": 0.294, "barriers_ev": {"electrons": -0.369, "holes": 1.918}, "r2scan_gap_at_one_k_point_ev": 2.511, "largest_force_left_ev_angstrom": 0.074, "structure_from_learned_potential": {"lattice_angstrom": [[9.228, 5.328, 0.0], [-9.228, 5.328, 0.0], [0.0, 0.0, 44.859]], "sites_fractional": [["Si", 0.9999, 0.5012, 0.6096], ["Si", 0.1643, 0.8304, 0.6099], ["Si", 0.0006, 0.9978, 0.6119], ["Si", 0.1655, 0.3323, 0.6113], ["Si", 0.337, 0.667, 0.6116], ["Si", 0.3307, 0.1662, 0.6115], ["Si", 0.5005, 0.4968, 0.6114], ["Si", 0.6671, 0.8334, 0.6125], ["Si", 0.498, 0.0, 0.6113], ["Si", 0.6646, 0.3287, 0.6105], ["Si", 0.8302, 0.6632, 0.6104], ["Si", 0.8323, 0.1648, 0.6111], ["C", 0.169, 0.6659, 0.5969], ["C", 0.3309, 0.9996, 0.5972], ["C", 0.1655, 0.165, 0.5971], ["C", 0.335, 0.4996, 0.5976], ["C", 0.5015, 0.8346, 0.5975], ["C", 0.4991, 0.3304, 0.5972], ["C", 0.6649, 0.6655, 0.5974], ["C", 0.8339, 0.9985, 0.5979], ["C", 0.6649, 0.1642, 0.5967], ["C", 0.8304, 0.4971, 0.5964], ["C", 0.9978, 0.8301, 0.5968], ["C", 0.9994, 0.3332, 0.597], ["Si", 0.1674, 0.6665, 0.5547], ["Si", 0.3328, 0.0002, 0.5549], ["Si", 0.1663, 0.1661, 0.5551], ["Si", 0.3338, 0.5002, 0.5552], ["Si", 0.5006, 0.8337, 0.5552], ["Si", 0.4997, 0.3327, 0.5549], ["Si", 0.6661, 0.6666, 0.5551], ["Si", 0.8333, 0.9996, 0.5554], ["Si", 0.6662, 0.1661, 0.5548], ["Si", 0.8324, 0.4992, 0.5545], ["Si", 0.9995, 0.8329, 0.5548], ["Si", 0.9999, 0.3332, 0.5549], ["C", 0.1667, 0.5, 0.5409], ["C", 0.3333, 0.8333, 0.5409], ["C", 0.1667, 1.0, 0.5409], ["C", 0.3333, 0.3333, 0.5409], ["C", 0.5, 0.6667, 0.5409], ["C", 0.5, 0.1667, 0.5409], ["C", 0.6667, 0.5, 0.5409], ["C", 0.8333, 0.8333, 0.5409], ["C", 0.6667, 1.0, 0.5409], ["C", 0.8333, 0.3333, 0.5409], ["C", 0.0, 0.6667, 0.5409], ["C", 0.0, 0.1667, 0.5409], ["Si", 0.1667, 0.5, 0.4986], ["Si", 0.3333, 0.8333, 0.4986], ["Si", 0.1667, 1.0, 0.4986], ["Si", 0.3333, 0.3333, 0.4986], ["Si", 0.5, 0.6667, 0.4986], ["Si", 0.5, 0.1667, 0.4986], ["Si", 0.6667, 0.5, 0.4986], ["Si", 0.8333, 0.8333, 0.4986], ["Si", 0.6667, 1.0, 0.4986], ["Si", 0.8333, 0.3333, 0.4986], ["Si", 0.0, 0.6667, 0.4986], ["Si", 0.0, 0.1667, 0.4986], ["C", 0.1667, 0.6667, 0.4846], ["C", 0.3333, 0.0, 0.4846], ["C", 0.1667, 0.1667, 0.4846], ["C", 0.3333, 0.5, 0.4846], ["C", 0.5, 0.8333, 0.4846], ["C", 0.5, 0.3333, 0.4846], ["C", 0.6667, 0.6667, 0.4846], ["C", 0.8333, 0.0, 0.4846], ["C", 0.6667, 0.1667, 0.4846], ["C", 0.8333, 0.5, 0.4846], ["C", 0.0, 0.8333, 0.4846], ["C", 0.0, 0.3333, 0.4846], ["Si", 0.1667, 0.6667, 0.4425], ["Si", 0.3333, 0.0, 0.4425], ["Si", 0.1667, 0.1667, 0.4425], ["Si", 0.3333, 0.5, 0.4425], ["Si", 0.5, 0.8333, 0.4425], ["Si", 0.5, 0.3333, 0.4425], ["Si", 0.6667, 0.6667, 0.4425], ["Si", 0.8333, 0.0, 0.4425], ["Si", 0.6667, 0.1667, 0.4425], ["Si", 0.8333, 0.5, 0.4425], ["Si", 0.0, 0.8333, 0.4425], ["Si", 0.0, 0.3333, 0.4425], ["C", 1.0, 0.5, 0.4286], ["C", 0.1667, 0.8333, 0.4286], ["C", 0.0, 0.0, 0.4286], ["C", 0.1667, 0.3333, 0.4286], ["C", 0.3333, 0.6667, 0.4286], ["C", 0.3333, 0.1667, 0.4286], ["C", 0.5, 0.5, 0.4286], ["C", 0.6667, 0.8333, 0.4286], ["C", 0.5, 1.0, 0.4286], ["C", 0.6667, 0.3333, 0.4286], ["C", 0.8333, 0.6667, 0.4286], ["C", 0.8333, 0.1667, 0.4286], ["Si", 1.0, 0.5, 0.3864], ["Si", 0.1667, 0.8333, 0.3864], ["Si", 0.0, 0.0, 0.3864], ["Si", 0.1667, 0.3333, 0.3864], ["Si", 0.3333, 0.6667, 0.3864], ["Si", 0.3333, 0.1667, 0.3864], ["Si", 0.5, 0.5, 0.3864], ["Si", 0.6667, 0.8333, 0.3864], ["Si", 0.5, 1.0, 0.3864], ["Si", 0.6667, 0.3333, 0.3864], ["Si", 0.8333, 0.6667, 0.3864], ["Si", 0.8333, 0.1667, 0.3864], ["C", 0.1667, 0.6667, 0.3723], ["C", 0.3333, 0.0, 0.3723], ["C", 0.1667, 0.1667, 0.3723], ["C", 0.3333, 0.5, 0.3723], ["C", 0.5, 0.8333, 0.3723], ["C", 0.5, 0.3333, 0.3723], ["C", 0.6667, 0.6667, 0.3723], ["C", 0.8333, 0.0, 0.3723], ["C", 0.6667, 0.1667, 0.3723], ["C", 0.8333, 0.5, 0.3723], ["C", 0.0, 0.8333, 0.3723], ["C", 0.0, 0.3333, 0.3723], ["H", 0.1667, 0.6667, 0.3485], ["H", 0.3333, 0.0, 0.3485], ["H", 0.1667, 0.1667, 0.3485], ["H", 0.3333, 0.5, 0.3485], ["H", 0.5, 0.8333, 0.3485], ["H", 0.5, 0.3333, 0.3485], ["H", 0.6667, 0.6667, 0.3485], ["H", 0.8333, 0.0, 0.3485], ["H", 0.6667, 0.1667, 0.3485], ["H", 0.8333, 0.5, 0.3485], ["H", 0.0, 0.8333, 0.3485], ["H", 0.0, 0.3333, 0.3485], ["Si", 0.9992, 0.5052, 0.9994], ["Si", 0.1674, 0.8362, 0.0008], ["Si", 0.9982, 0.0013, 0.0003], ["Si", 0.1666, 0.3331, 0.9995], ["Si", 0.33, 0.6668, 0.0002], ["Si", 0.3348, 0.1694, 0.0002], ["Si", 0.499, 0.5037, 0.9998], ["Si", 0.6654, 0.8343, 0.9998], ["Si", 0.4986, 0.0017, 0.0005], ["Si", 0.6651, 0.3369, 0.9994], ["Si", 0.8334, 0.6688, 0.9998], ["Si", 0.8308, 0.1675, 0.9995], ["C", 0.1658, 0.669, 0.0143], ["C", 0.3328, 0.0025, 0.0143], ["C", 0.1662, 0.1673, 0.0138], ["C", 0.3319, 0.5007, 0.0138], ["C", 0.4986, 0.8335, 0.0138], ["C", 0.4992, 0.3367, 0.0137], ["C", 0.6667, 0.6684, 0.0135], ["C", 0.8316, 0.0008, 0.0141], ["C", 0.6654, 0.1701, 0.0139], ["C", 0.8319, 0.5018, 0.0137], ["C", 0.9991, 0.8344, 0.0138], ["C", 0.9999, 0.336, 0.0125], ["Si", 0.1665, 0.667, 0.0562], ["Si", 0.3333, 0.0005, 0.0563], ["Si", 0.1666, 0.1668, 0.056], ["Si", 0.333, 0.5, 0.056], ["Si", 0.4999, 0.8333, 0.056], ["Si", 0.4999, 0.3339, 0.056], ["Si", 0.6667, 0.667, 0.056], ["Si", 0.8328, 0.0001, 0.056], ["Si", 0.6666, 0.1675, 0.0559], ["Si", 0.833, 0.5001, 0.056], ["Si", 0.9996, 0.8333, 0.0561], ["Si", 1.0, 0.3339, 0.0555], ["C", 0.1667, 0.5, 0.07], ["C", 0.3333, 0.8333, 0.07], ["C", 0.1667, 1.0, 0.07], ["C", 0.3333, 0.3333, 0.07], ["C", 0.5, 0.6667, 0.07], ["C", 0.5, 0.1667, 0.07], ["C", 0.6667, 0.5, 0.07], ["C", 0.8333, 0.8333, 0.07], ["C", 0.6667, 1.0, 0.07], ["C", 0.8333, 0.3333, 0.07], ["C", 0.0, 0.6667, 0.07], ["C", 0.0, 0.1667, 0.07], ["Si", 0.1667, 0.5, 0.1123], ["Si", 0.3333, 0.8333, 0.1123], ["Si", 0.1667, 1.0, 0.1123], ["Si", 0.3333, 0.3333, 0.1123], ["Si", 0.5, 0.6667, 0.1123], ["Si", 0.5, 0.1667, 0.1123], ["Si", 0.6667, 0.5, 0.1123], ["Si", 0.8333, 0.8333, 0.1123], ["Si", 0.6667, 1.0, 0.1123], ["Si", 0.8333, 0.3333, 0.1123], ["Si", 0.0, 0.6667, 0.1123], ["Si", 0.0, 0.1667, 0.1123], ["C", 0.1667, 0.6667, 0.1263], ["C", 0.3333, 0.0, 0.1263], ["C", 0.1667, 0.1667, 0.1263], ["C", 0.3333, 0.5, 0.1263], ["C", 0.5, 0.8333, 0.1263], ["C", 0.5, 0.3333, 0.1263], ["C", 0.6667, 0.6667, 0.1263], ["C", 0.8333, 0.0, 0.1263], ["C", 0.6667, 0.1667, 0.1263], ["C", 0.8333, 0.5, 0.1263], ["C", 0.0, 0.8333, 0.1263], ["C", 0.0, 0.3333, 0.1263], ["Si", 0.1667, 0.6667, 0.1684], ["Si", 0.3333, 0.0, 0.1684], ["Si", 0.1667, 0.1667, 0.1684], ["Si", 0.3333, 0.5, 0.1684], ["Si", 0.5, 0.8333, 0.1684], ["Si", 0.5, 0.3333, 0.1684], ["Si", 0.6667, 0.6667, 0.1684], ["Si", 0.8333, 0.0, 0.1684], ["Si", 0.6667, 0.1667, 0.1684], ["Si", 0.8333, 0.5, 0.1684], ["Si", 0.0, 0.8333, 0.1684], ["Si", 0.0, 0.3333, 0.1684], ["C", 1.0, 0.5, 0.1823], ["C", 0.1667, 0.8333, 0.1823], ["C", 0.0, 0.0, 0.1823], ["C", 0.1667, 0.3333, 0.1823], ["C", 0.3333, 0.6667, 0.1823], ["C", 0.3333, 0.1667, 0.1823], ["C", 0.5, 0.5, 0.1823], ["C", 0.6667, 0.8333, 0.1823], ["C", 0.5, 1.0, 0.1823], ["C", 0.6667, 0.3333, 0.1823], ["C", 0.8333, 0.6667, 0.1823], ["C", 0.8333, 0.1667, 0.1823], ["Si", 1.0, 0.5, 0.2245], ["Si", 0.1667, 0.8333, 0.2245], ["Si", 0.0, 0.0, 0.2245], ["Si", 0.1667, 0.3333, 0.2245], ["Si", 0.3333, 0.6667, 0.2245], ["Si", 0.3333, 0.1667, 0.2245], ["Si", 0.5, 0.5, 0.2245], ["Si", 0.6667, 0.8333, 0.2245], ["Si", 0.5, 1.0, 0.2245], ["Si", 0.6667, 0.3333, 0.2245], ["Si", 0.8333, 0.6667, 0.2245], ["Si", 0.8333, 0.1667, 0.2245], ["C", 0.1667, 0.6667, 0.2386], ["C", 0.3333, 0.0, 0.2386], ["C", 0.1667, 0.1667, 0.2386], ["C", 0.3333, 0.5, 0.2386], ["C", 0.5, 0.8333, 0.2386], ["C", 0.5, 0.3333, 0.2386], ["C", 0.6667, 0.6667, 0.2386], ["C", 0.8333, 0.0, 0.2386], ["C", 0.6667, 0.1667, 0.2386], ["C", 0.8333, 0.5, 0.2386], ["C", 0.0, 0.8333, 0.2386], ["C", 0.0, 0.3333, 0.2386], ["H", 0.1667, 0.6667, 0.2624], ["H", 0.3333, 0.0, 0.2624], ["H", 0.1667, 0.1667, 0.2624], ["H", 0.3333, 0.5, 0.2624], ["H", 0.5, 0.8333, 0.2624], ["H", 0.5, 0.3333, 0.2624], ["H", 0.6667, 0.6667, 0.2624], ["H", 0.8333, 0.0, 0.2624], ["H", 0.6667, 0.1667, 0.2624], ["H", 0.8333, 0.5, 0.2624], ["H", 0.0, 0.8333, 0.2624], ["H", 0.0, 0.3333, 0.2624], ["O", 0.9878, 0.508, 0.6463], ["O", 0.1673, 0.3316, 0.647], ["O", 0.3152, 0.5022, 0.8594], ["O", 0.8232, 0.5147, 0.6938], ["O", 0.5655, 0.3779, 0.8037], ["Ga", 0.7753, 0.1055, 0.7102], ["O", 0.8858, 0.3043, 0.7013], ["O", 0.4836, 0.0015, 0.6478], ["O", 0.4119, 0.1076, 0.7522], ["O", 0.1227, 0.6206, 0.8527], ["O", 0.998, 0.1844, 0.9101], ["Ga", 0.6597, 0.5055, 0.8746], ["O", 0.1584, 0.8198, 0.6467], ["O", 0.1688, 0.1854, 0.8596], ["Ga", 0.564, 0.9799, 0.8316], ["O", 0.2864, 0.1006, 0.812], ["Ga", 0.5752, 0.549, 0.7861], ["Ga", 0.0325, 0.1153, 0.7325], ["Ga", 0.1444, 0.4682, 0.8376], ["O", 0.6505, 0.4955, 0.9168], ["Ga", 0.3132, 0.8192, 0.6721], ["O", 0.5997, 0.1009, 0.7073], ["O", 0.0348, 0.3113, 0.8077], ["O", 0.4911, 0.6416, 0.8001], ["O", 0.4794, 0.4407, 0.751], ["O", 0.6648, 0.3562, 0.9626], ["O", 0.3236, 0.3324, 0.9171], ["O", 0.658, 0.6754, 0.6928], ["Ga", 0.3198, 0.3444, 0.8752], ["Ga", 0.149, 0.998, 0.6793], ["O", 0.316, 0.987, 0.6915], ["O", 0.4888, 0.3483, 0.8625], ["Ga", 0.8273, 0.8492, 0.6763], ["Ga", 0.8344, 0.499, 0.9382], ["O", 0.5475, 0.8838, 0.7571], ["Ga", 0.5157, 0.293, 0.7392], ["Ga", 0.2351, 0.9867, 0.7723], ["O", 0.8446, 0.3938, 0.9078], ["O", 0.9848, 0.8284, 0.6922], ["Ga", 0.731, 0.9893, 0.7744], ["O", 0.0119, 0.5131, 0.7509], ["O", 0.5006, 0.4834, 0.6482], ["O", 0.1793, 0.1647, 0.7001], ["Ga", 0.1008, 0.4254, 0.774], ["Ga", 0.4654, 0.6786, 0.8739], ["O", 0.8341, 0.6736, 0.9621], ["O", 0.201, 0.5893, 0.8014], ["O", 0.3874, 0.8661, 0.8076], ["O", 0.1722, 0.8403, 0.9638], ["Ga", 0.6611, 0.0082, 0.9452], ["Ga", 0.847, 0.3388, 0.6636], ["Ga", 0.0381, 0.6946, 0.8765], ["Ga", 0.1784, 0.665, 0.7323], ["Ga", 0.4524, 0.9549, 0.732], ["O", 0.1671, 0.8695, 0.8567], ["Ga", 0.8539, 0.4237, 0.726], ["O", 0.8196, 0.156, 0.9637], ["O", 0.5145, 0.1035, 0.8516], ["O", 0.6659, 0.3212, 0.6484], ["Ga", 0.8454, 0.2356, 0.8245], ["O", 0.3145, 0.8551, 0.9142], ["O", 0.3507, 0.6818, 0.6482], ["Ga", 0.4919, 0.6845, 0.6793], ["O", 0.6616, 0.8334, 0.9627], ["O", 0.1492, 0.3128, 0.748], ["O", 0.8665, 0.0036, 0.7018], ["Ga", 0.9925, 0.3601, 0.9045], ["O", 0.0018, 0.0009, 0.9637], ["O", 0.1406, 0.6702, 0.6934], ["O", 0.6256, 0.6619, 0.8632], ["O", 0.0025, 0.9868, 0.6482], ["Ga", 0.1442, 0.0159, 0.8423], ["Ga", 0.3179, 0.5, 0.9376], ["Ga", 0.9222, 0.8247, 0.7811], ["O", 0.9488, 0.9537, 0.8537], ["O", 0.9975, 0.527, 0.9632], ["Ga", 0.1284, 0.1654, 0.9347], ["O", 0.7836, 0.0823, 0.8506], ["Ga", 0.4672, 0.2224, 0.8299], ["O", 0.2659, 0.8412, 0.75], ["O", 0.7056, 0.3556, 0.7526], ["O", 0.4768, 0.641, 0.9145], ["Ga", 0.6443, 0.6751, 0.9354], ["O", 0.498, 0.5136, 0.9627], ["O", 0.3456, 0.1722, 0.9633], ["O", 0.3309, 0.1731, 0.649], ["O", 0.6843, 0.0964, 0.8004], ["O", 0.8274, 0.1733, 0.647], ["O", 0.4728, 0.8438, 0.8624], ["Ga", 0.982, 0.8441, 0.9362], ["O", 0.7787, 0.6217, 0.781], ["Ga", 0.1979, 0.7652, 0.8227], ["O", 0.1441, 0.0077, 0.9194], ["Ga", 0.1827, 0.6841, 0.9364], ["O", 0.8499, 0.6393, 0.8645], ["Ga", 0.4994, 0.313, 0.9341], ["O", 0.0085, 0.3301, 0.8638], ["O", 0.836, 0.4009, 0.8214], ["Ga", 0.7568, 0.4391, 0.7911], ["Ga", 0.3091, 0.0023, 0.9361], ["O", 0.0143, 0.6919, 0.9177], ["O", 0.3589, 0.4873, 0.6946], ["O", 0.4602, 0.1457, 0.9134], ["O", 0.2972, 0.5983, 0.749], ["Ga", 0.2935, 0.3176, 0.6721], ["Ga", 0.4905, 0.1449, 0.6757], ["O", 0.5191, 0.3173, 0.6969], ["Ga", 0.4011, 0.7289, 0.7824], ["O", 0.1696, 0.5175, 0.9169], ["Ga", 0.9864, 0.6711, 0.673], ["O", 0.3119, 0.6509, 0.9637], ["O", 0.8027, 0.8873, 0.7919], ["Ga", 0.6501, 0.5062, 0.6773], ["O", 0.0649, 0.9841, 0.7558], ["O", 0.8148, 0.806, 0.9136], ["O", 0.6693, 0.8304, 0.6492], ["O", 0.1782, 0.3285, 0.9627], ["O", 0.6449, 0.0035, 0.9067], ["O", 0.4375, 0.8053, 0.6998], ["Ga", 0.485, 0.9967, 0.8905], ["O", 0.8247, 0.6549, 0.6472], ["Ga", 0.8134, 0.7952, 0.8717], ["Ga", 0.9622, 0.1305, 0.8685], ["Ga", 0.3283, 0.4534, 0.7342], ["O", 0.0892, 0.8296, 0.7977], ["O", 0.497, 0.9993, 0.9643], ["O", 0.8619, 0.1283, 0.7484]]}, "structure_after_r2scan": {"lattice_angstrom": [[9.228, 5.328, 0.0], [-9.228, 5.328, 0.0], [0.0, 0.0, 44.859]], "sites_fractional": [["Si", 0.0006, 0.5009, 0.6094], ["Si", 0.1651, 0.8303, 0.6098], ["Si", 0.0011, 0.9974, 0.6118], ["Si", 0.166, 0.332, 0.6113], ["Si", 0.3377, 0.6665, 0.6115], ["Si", 0.3311, 0.1655, 0.6113], ["Si", 0.5011, 0.4964, 0.6113], ["Si", 0.6675, 0.8329, 0.6125], ["Si", 0.4986, 0.9996, 0.6111], ["Si", 0.6654, 0.3288, 0.6102], ["Si", 0.8309, 0.6629, 0.6103], ["Si", 0.8326, 0.1648, 0.6112], ["C", 0.1696, 0.6657, 0.597], ["C", 0.3316, 0.9993, 0.5972], ["C", 0.1659, 0.1648, 0.5972], ["C", 0.3352, 0.4991, 0.5976], ["C", 0.502, 0.8342, 0.5975], ["C", 0.4996, 0.33, 0.5972], ["C", 0.6655, 0.6652, 0.5974], ["C", 0.8341, 0.9985, 0.5981], ["C", 0.6654, 0.164, 0.5967], ["C", 0.8311, 0.4971, 0.5964], ["C", 0.9985, 0.8299, 0.5968], ["C", 0.9999, 0.333, 0.597], ["Si", 0.1675, 0.6663, 0.5547], ["Si", 0.3329, 0.0001, 0.5549], ["Si", 0.1664, 0.166, 0.5551], ["Si", 0.3339, 0.5001, 0.5552], ["Si", 0.5007, 0.8337, 0.5552], ["Si", 0.4998, 0.3325, 0.5549], ["Si", 0.6662, 0.6665, 0.5551], ["Si", 0.8334, 0.9996, 0.5554], ["Si", 0.6663, 0.166, 0.5548], ["Si", 0.8325, 0.4992, 0.5545], ["Si", 0.9995, 0.8328, 0.5548], ["Si", 1.0, 0.3331, 0.5549], ["C", 0.1667, 0.5, 0.5409], ["C", 0.3333, 0.8333, 0.5409], ["C", 0.1667, 1.0, 0.5409], ["C", 0.3333, 0.3333, 0.5409], ["C", 0.5, 0.6667, 0.5409], ["C", 0.5, 0.1667, 0.5409], ["C", 0.6667, 0.5, 0.5409], ["C", 0.8333, 0.8333, 0.5409], ["C", 0.6667, 1.0, 0.5409], ["C", 0.8333, 0.3333, 0.5409], ["C", 0.0, 0.6667, 0.5409], ["C", 0.0, 0.1667, 0.5409], ["Si", 0.1667, 0.5, 0.4986], ["Si", 0.3333, 0.8333, 0.4986], ["Si", 0.1667, 1.0, 0.4986], ["Si", 0.3333, 0.3333, 0.4986], ["Si", 0.5, 0.6667, 0.4986], ["Si", 0.5, 0.1667, 0.4986], ["Si", 0.6667, 0.5, 0.4986], ["Si", 0.8333, 0.8333, 0.4986], ["Si", 0.6667, 1.0, 0.4986], ["Si", 0.8333, 0.3333, 0.4986], ["Si", 0.0, 0.6667, 0.4986], ["Si", 0.0, 0.1667, 0.4986], ["C", 0.1667, 0.6667, 0.4846], ["C", 0.3333, 0.0, 0.4846], ["C", 0.1667, 0.1667, 0.4846], ["C", 0.3333, 0.5, 0.4846], ["C", 0.5, 0.8333, 0.4846], ["C", 0.5, 0.3333, 0.4846], ["C", 0.6667, 0.6667, 0.4846], ["C", 0.8333, 0.0, 0.4846], ["C", 0.6667, 0.1667, 0.4846], ["C", 0.8333, 0.5, 0.4846], ["C", 0.0, 0.8333, 0.4846], ["C", 0.0, 0.3333, 0.4846], ["Si", 0.1667, 0.6667, 0.4425], ["Si", 0.3333, 0.0, 0.4425], ["Si", 0.1667, 0.1667, 0.4425], ["Si", 0.3333, 0.5, 0.4425], ["Si", 0.5, 0.8333, 0.4425], ["Si", 0.5, 0.3333, 0.4425], ["Si", 0.6667, 0.6667, 0.4425], ["Si", 0.8333, 0.0, 0.4425], ["Si", 0.6667, 0.1667, 0.4425], ["Si", 0.8333, 0.5, 0.4425], ["Si", 0.0, 0.8333, 0.4425], ["Si", 0.0, 0.3333, 0.4425], ["C", 1.0, 0.5, 0.4286], ["C", 0.1667, 0.8333, 0.4286], ["C", 0.0, 0.0, 0.4286], ["C", 0.1667, 0.3333, 0.4286], ["C", 0.3333, 0.6667, 0.4286], ["C", 0.3333, 0.1667, 0.4286], ["C", 0.5, 0.5, 0.4286], ["C", 0.6667, 0.8333, 0.4286], ["C", 0.5, 1.0, 0.4286], ["C", 0.6667, 0.3333, 0.4286], ["C", 0.8333, 0.6667, 0.4286], ["C", 0.8333, 0.1667, 0.4286], ["Si", 1.0, 0.5, 0.3864], ["Si", 0.1667, 0.8333, 0.3864], ["Si", 0.0, 0.0, 0.3864], ["Si", 0.1667, 0.3333, 0.3864], ["Si", 0.3333, 0.6667, 0.3864], ["Si", 0.3333, 0.1667, 0.3864], ["Si", 0.5, 0.5, 0.3864], ["Si", 0.6667, 0.8333, 0.3864], ["Si", 0.5, 1.0, 0.3864], ["Si", 0.6667, 0.3333, 0.3864], ["Si", 0.8333, 0.6667, 0.3864], ["Si", 0.8333, 0.1667, 0.3864], ["C", 0.1667, 0.6667, 0.3723], ["C", 0.3333, 0.0, 0.3723], ["C", 0.1667, 0.1667, 0.3723], ["C", 0.3333, 0.5, 0.3723], ["C", 0.5, 0.8333, 0.3723], ["C", 0.5, 0.3333, 0.3723], ["C", 0.6667, 0.6667, 0.3723], ["C", 0.8333, 0.0, 0.3723], ["C", 0.6667, 0.1667, 0.3723], ["C", 0.8333, 0.5, 0.3723], ["C", 0.0, 0.8333, 0.3723], ["C", 0.0, 0.3333, 0.3723], ["H", 0.1667, 0.6667, 0.3485], ["H", 0.3333, 0.0, 0.3485], ["H", 0.1667, 0.1667, 0.3485], ["H", 0.3333, 0.5, 0.3485], ["H", 0.5, 0.8333, 0.3485], ["H", 0.5, 0.3333, 0.3485], ["H", 0.6667, 0.6667, 0.3485], ["H", 0.8333, 0.0, 0.3485], ["H", 0.6667, 0.1667, 0.3485], ["H", 0.8333, 0.5, 0.3485], ["H", 0.0, 0.8333, 0.3485], ["H", 0.0, 0.3333, 0.3485], ["Si", 0.0, 0.5047, 0.9994], ["Si", 0.168, 0.8357, 0.0008], ["Si", 0.9991, 0.001, 0.0003], ["Si", 0.1675, 0.3328, 0.9995], ["Si", 0.3307, 0.6663, 0.0002], ["Si", 0.3355, 0.1688, 0.0003], ["Si", 0.4999, 0.5032, 0.9999], ["Si", 0.6662, 0.8341, 1.0], ["Si", 0.4992, 0.0012, 0.0005], ["Si", 0.6659, 0.3361, 0.9995], ["Si", 0.8339, 0.6684, 0.9999], ["Si", 0.8315, 0.1671, 0.9995], ["C", 0.1666, 0.6687, 0.0143], ["C", 0.3334, 0.0019, 0.0143], ["C", 0.167, 0.167, 0.0138], ["C", 0.3328, 0.5005, 0.0138], ["C", 0.4992, 0.8332, 0.0138], ["C", 0.5, 0.3363, 0.0136], ["C", 0.6674, 0.6681, 0.0135], ["C", 0.8327, 0.0006, 0.014], ["C", 0.666, 0.1696, 0.0139], ["C", 0.8326, 0.5014, 0.0137], ["C", 0.9997, 0.834, 0.0137], ["C", 0.0007, 0.3357, 0.0124], ["Si", 0.1666, 0.6669, 0.0562], ["Si", 0.3334, 0.0003, 0.0562], ["Si", 0.1666, 0.1667, 0.056], ["Si", 0.3331, 0.4998, 0.056], ["Si", 0.4999, 0.8332, 0.056], ["Si", 0.5, 0.3338, 0.0559], ["Si", 0.6668, 0.6669, 0.0559], ["Si", 0.833, 0.9999, 0.056], ["Si", 0.6666, 0.1674, 0.0559], ["Si", 0.8331, 0.5, 0.0559], ["Si", 0.9997, 0.8331, 0.056], ["Si", 0.0001, 0.3338, 0.0554], ["C", 0.1667, 0.5, 0.07], ["C", 0.3333, 0.8333, 0.07], ["C", 0.1667, 1.0, 0.07], ["C", 0.3333, 0.3333, 0.07], ["C", 0.5, 0.6667, 0.07], ["C", 0.5, 0.1667, 0.07], ["C", 0.6667, 0.5, 0.07], ["C", 0.8333, 0.8333, 0.07], ["C", 0.6667, 1.0, 0.07], ["C", 0.8333, 0.3333, 0.07], ["C", 0.0, 0.6667, 0.07], ["C", 0.0, 0.1667, 0.07], ["Si", 0.1667, 0.5, 0.1123], ["Si", 0.3333, 0.8333, 0.1123], ["Si", 0.1667, 1.0, 0.1123], ["Si", 0.3333, 0.3333, 0.1123], ["Si", 0.5, 0.6667, 0.1123], ["Si", 0.5, 0.1667, 0.1123], ["Si", 0.6667, 0.5, 0.1123], ["Si", 0.8333, 0.8333, 0.1123], ["Si", 0.6667, 1.0, 0.1123], ["Si", 0.8333, 0.3333, 0.1123], ["Si", 0.0, 0.6667, 0.1123], ["Si", 0.0, 0.1667, 0.1123], ["C", 0.1667, 0.6667, 0.1263], ["C", 0.3333, 0.0, 0.1263], ["C", 0.1667, 0.1667, 0.1263], ["C", 0.3333, 0.5, 0.1263], ["C", 0.5, 0.8333, 0.1263], ["C", 0.5, 0.3333, 0.1263], ["C", 0.6667, 0.6667, 0.1263], ["C", 0.8333, 0.0, 0.1263], ["C", 0.6667, 0.1667, 0.1263], ["C", 0.8333, 0.5, 0.1263], ["C", 0.0, 0.8333, 0.1263], ["C", 0.0, 0.3333, 0.1263], ["Si", 0.1667, 0.6667, 0.1684], ["Si", 0.3333, 0.0, 0.1684], ["Si", 0.1667, 0.1667, 0.1684], ["Si", 0.3333, 0.5, 0.1684], ["Si", 0.5, 0.8333, 0.1684], ["Si", 0.5, 0.3333, 0.1684], ["Si", 0.6667, 0.6667, 0.1684], ["Si", 0.8333, 0.0, 0.1684], ["Si", 0.6667, 0.1667, 0.1684], ["Si", 0.8333, 0.5, 0.1684], ["Si", 0.0, 0.8333, 0.1684], ["Si", 0.0, 0.3333, 0.1684], ["C", 1.0, 0.5, 0.1823], ["C", 0.1667, 0.8333, 0.1823], ["C", 0.0, 0.0, 0.1823], ["C", 0.1667, 0.3333, 0.1823], ["C", 0.3333, 0.6667, 0.1823], ["C", 0.3333, 0.1667, 0.1823], ["C", 0.5, 0.5, 0.1823], ["C", 0.6667, 0.8333, 0.1823], ["C", 0.5, 1.0, 0.1823], ["C", 0.6667, 0.3333, 0.1823], ["C", 0.8333, 0.6667, 0.1823], ["C", 0.8333, 0.1667, 0.1823], ["Si", 1.0, 0.5, 0.2245], ["Si", 0.1667, 0.8333, 0.2245], ["Si", 0.0, 0.0, 0.2245], ["Si", 0.1667, 0.3333, 0.2245], ["Si", 0.3333, 0.6667, 0.2245], ["Si", 0.3333, 0.1667, 0.2245], ["Si", 0.5, 0.5, 0.2245], ["Si", 0.6667, 0.8333, 0.2245], ["Si", 0.5, 1.0, 0.2245], ["Si", 0.6667, 0.3333, 0.2245], ["Si", 0.8333, 0.6667, 0.2245], ["Si", 0.8333, 0.1667, 0.2245], ["C", 0.1667, 0.6667, 0.2386], ["C", 0.3333, 0.0, 0.2386], ["C", 0.1667, 0.1667, 0.2386], ["C", 0.3333, 0.5, 0.2386], ["C", 0.5, 0.8333, 0.2386], ["C", 0.5, 0.3333, 0.2386], ["C", 0.6667, 0.6667, 0.2386], ["C", 0.8333, 0.0, 0.2386], ["C", 0.6667, 0.1667, 0.2386], ["C", 0.8333, 0.5, 0.2386], ["C", 0.0, 0.8333, 0.2386], ["C", 0.0, 0.3333, 0.2386], ["H", 0.1667, 0.6667, 0.2624], ["H", 0.3333, 0.0, 0.2624], ["H", 0.1667, 0.1667, 0.2624], ["H", 0.3333, 0.5, 0.2624], ["H", 0.5, 0.8333, 0.2624], ["H", 0.5, 0.3333, 0.2624], ["H", 0.6667, 0.6667, 0.2624], ["H", 0.8333, 0.0, 0.2624], ["H", 0.6667, 0.1667, 0.2624], ["H", 0.8333, 0.5, 0.2624], ["H", 0.0, 0.8333, 0.2624], ["H", 0.0, 0.3333, 0.2624], ["O", 0.9905, 0.5081, 0.6462], ["O", 0.1667, 0.3306, 0.647], ["O", 0.3226, 0.5026, 0.8596], ["O", 0.8288, 0.5109, 0.6932], ["O", 0.5776, 0.379, 0.8038], ["Ga", 0.7843, 0.106, 0.7095], ["O", 0.8932, 0.3043, 0.7009], ["O", 0.4856, 0.0004, 0.6477], ["O", 0.4228, 0.1079, 0.7521], ["O", 0.1318, 0.6223, 0.8529], ["O", 0.0055, 0.1842, 0.91], ["Ga", 0.6663, 0.5061, 0.8748], ["O", 0.1613, 0.821, 0.6468], ["O", 0.1773, 0.1872, 0.8589], ["Ga", 0.5754, 0.9817, 0.8319], ["O", 0.2964, 0.1013, 0.8118], ["Ga", 0.5854, 0.5484, 0.786], ["Ga", 0.0403, 0.1141, 0.7323], ["Ga", 0.1526, 0.4696, 0.8378], ["O", 0.655, 0.4941, 0.9168], ["Ga", 0.3184, 0.8196, 0.6718], ["O", 0.6068, 0.0984, 0.7067], ["O", 0.0462, 0.3133, 0.8076], ["O", 0.5027, 0.6426, 0.8], ["O", 0.4879, 0.4385, 0.7513], ["O", 0.6662, 0.355, 0.9626], ["O", 0.3292, 0.3322, 0.9171], ["O", 0.6619, 0.6716, 0.6927], ["Ga", 0.3273, 0.3447, 0.8753], ["Ga", 0.1535, 0.9966, 0.6785], ["O", 0.3209, 0.9869, 0.6915], ["O", 0.4961, 0.3494, 0.8623], ["Ga", 0.831, 0.8461, 0.6759], ["Ga", 0.8363, 0.4965, 0.9383], ["O", 0.558, 0.883, 0.7569], ["Ga", 0.5261, 0.293, 0.7389], ["Ga", 0.2459, 0.9866, 0.7718], ["O", 0.8485, 0.3906, 0.9082], ["O", 0.9896, 0.8269, 0.6922], ["Ga", 0.7417, 0.9898, 0.7741], ["O", 0.0234, 0.5137, 0.7505], ["O", 0.5023, 0.4829, 0.6482], ["O", 0.1819, 0.1627, 0.6996], ["Ga", 0.1127, 0.4275, 0.7739], ["Ga", 0.4719, 0.6791, 0.8743], ["O", 0.8347, 0.6732, 0.962], ["O", 0.2117, 0.591, 0.8016], ["O", 0.3993, 0.8668, 0.808], ["O", 0.1729, 0.8396, 0.9637], ["Ga", 0.6623, 0.007, 0.9454], ["Ga", 0.8487, 0.3403, 0.6636], ["Ga", 0.046, 0.6962, 0.8763], ["Ga", 0.1915, 0.6647, 0.7316], ["Ga", 0.4626, 0.9529, 0.7317], ["O", 0.1754, 0.8705, 0.8564], ["Ga", 0.8652, 0.4253, 0.7257], ["O", 0.8203, 0.1556, 0.9637], ["O", 0.524, 0.1049, 0.8517], ["O", 0.6675, 0.323, 0.6483], ["Ga", 0.8566, 0.2356, 0.8242], ["O", 0.3183, 0.8539, 0.9142], ["O", 0.353, 0.681, 0.6483], ["Ga", 0.4963, 0.6819, 0.6787], ["O", 0.6633, 0.8333, 0.9627], ["O", 0.1583, 0.311, 0.7482], ["O", 0.8709, 1.0, 0.7016], ["Ga", 0.997, 0.3586, 0.9046], ["O", 0.005, 0.0007, 0.9636], ["O", 0.1462, 0.6708, 0.6933], ["O", 0.632, 0.6621, 0.8637], ["O", 0.0037, 0.9849, 0.6482], ["Ga", 0.1531, 0.0172, 0.8421], ["Ga", 0.3228, 0.5004, 0.9379], ["Ga", 0.9336, 0.825, 0.7805], ["O", 0.9581, 0.9534, 0.8543], ["O", 0.9993, 0.5282, 0.9632], ["Ga", 0.1337, 0.1644, 0.9352], ["O", 0.793, 0.0818, 0.8505], ["Ga", 0.4766, 0.2239, 0.8299], ["O", 0.2773, 0.8397, 0.7502], ["O", 0.7163, 0.3565, 0.7522], ["O", 0.4824, 0.6415, 0.9148], ["Ga", 0.6498, 0.6758, 0.936], ["O", 0.5007, 0.5135, 0.9627], ["O", 0.3471, 0.1712, 0.9632], ["O", 0.3309, 0.1713, 0.6491], ["O", 0.6953, 0.096, 0.8003], ["O", 0.8275, 0.1742, 0.6472], ["O", 0.4813, 0.8452, 0.8628], ["Ga", 0.9867, 0.8432, 0.9365], ["O", 0.7893, 0.6226, 0.7808], ["Ga", 0.209, 0.7667, 0.8227], ["O", 0.1486, 0.0069, 0.9194], ["Ga", 0.1849, 0.6827, 0.9366], ["O", 0.8566, 0.6391, 0.8646], ["Ga", 0.5027, 0.312, 0.9343], ["O", 0.0152, 0.3303, 0.8638], ["O", 0.849, 0.4017, 0.8206], ["Ga", 0.7682, 0.4402, 0.7906], ["Ga", 0.3132, 0.0013, 0.9364], ["O", 0.0177, 0.6906, 0.9175], ["O", 0.3623, 0.4856, 0.6946], ["O", 0.4633, 0.1452, 0.9133], ["O", 0.3071, 0.5963, 0.7494], ["Ga", 0.293, 0.3168, 0.6718], ["Ga", 0.4943, 0.1437, 0.6754], ["O", 0.5254, 0.3159, 0.697], ["Ga", 0.412, 0.7297, 0.7825], ["O", 0.1734, 0.5164, 0.9171], ["Ga", 0.9916, 0.6706, 0.6728], ["O", 0.3133, 0.65, 0.9637], ["O", 0.8161, 0.8901, 0.7915], ["Ga", 0.6545, 0.5035, 0.6764], ["O", 0.0752, 0.9834, 0.7554], ["O", 0.8198, 0.8058, 0.9138], ["O", 0.6699, 0.8277, 0.6493], ["O", 0.1824, 0.3282, 0.9626], ["O", 0.651, 0.0082, 0.9068], ["O", 0.4395, 0.8013, 0.7001], ["Ga", 0.4898, 0.9971, 0.8906], ["O", 0.827, 0.6546, 0.6473], ["Ga", 0.8204, 0.7951, 0.872], ["Ga", 0.9714, 0.1309, 0.8685], ["Ga", 0.3372, 0.4511, 0.7342], ["O", 0.1005, 0.8304, 0.7975], ["O", 0.4976, 0.9987, 0.9642], ["O", 0.8714, 0.1286, 0.7478]]}, "definitions": "The barrier for holes is the channel's valence edge less the insulator's, and that for electrons is the insulator's conduction edge less the channel's. By our own rule, the glass's valence edge passes over one filled level for every 20 anions, which in oxides usually puts it 0.2 to 0.7 eV under the highest, and with nitrogen can put it further. Its conduction edge passes over up to as many empty levels that are spread over fewer than ten atoms.", "run_times": ["r²SCAN and HSE06 on the channel's crystal (8 atoms): 8 s on 16 vCPUs (Intel Xeon).", "melt, quench and vibrations of the glass with PET-MAD, 6 runs (125 atoms): 2,142 to 2,286 s each on 4 vCPUs (AMD EPYC).", "r²SCAN relaxation of the glass in the DFT code, 6 runs (125 atoms): 135 to 645 s each on 16 vCPUs (AMD EPYC, Intel Xeon).", "levels of the glass in the DFT code, once with HSE06 and twice with dielectric-dependent PBE0, 6 runs (125 atoms): 434 to 827 s each on 16 vCPUs (AMD EPYC).", "melt and quench of the insulator on the channel with PET-MAD, 10 runs (295 atoms): 834 to 2,271 s each on 16 vCPUs (AMD EPYC, Intel Xeon).", "r²SCAN relaxation of the stack in the DFT code, 10 runs (391 atoms): 189 to 667 s each on 16 vCPUs (AMD EPYC, Intel Xeon)."]}